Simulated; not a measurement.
{"formula": "Mg3Nb2O8", "space_group": "Cmce", "property": "point defect", "of": {"defect": "Nb on Mg's site", "site": ["Mg", "4a", 0, 0, 0]}, "method": {"name": "r²SCAN supercell at one k-point, searched from several starting structures in PBEsol, relaxed in VASP, given its energies by single points in our DFT code, corrected for its size, and set against HSE06's band edges", "program": "VASP 6.6.1 for the supercells' structures, with our DFT code for their energies, our DFT code for the band edges and the permittivity, and pydefect 0.10.1 for the correction", "known_error": "This sort of defect wasn't checked systematically, but donors' levels deeper than 0.1 eV were 0.4 eV from measured ones on average, and anion vacancies' 0.6 eV; formation energies were 0.5 eV off for Schottky and Frenkel pairs, nearly all in halides, and a like calculation of neutral oxygen vacancies was 0.8 eV off. All those tests but the oxygen vacancies' had VASP's energies for the supercells, and not our DFT code's. The cells weren't relaxed again in our DFT code, which would usually change the energies only slightly. A capture's relaxation and emission peak are more sensitive to that."}, "notes": ["The remaining notes are on the crystal's structure and ground state.", "In a wide-gap oxide of Ti, V, Nb, Ta, Mo or W, the gap in r²SCAN is typically 0 to 15% below the measured edge of absorption, by our tests."], "caution": "Some of these results are doubtful; see the notes after them.", "values": {"host_band_gap_eV": 6.11, "stable_charges": [3, 2, 1, 0, -1, -2, -3], "transition_levels": [{"charges": "+3/+2", "above_valence_band_eV": 2.47, "below_conduction_band_eV": 3.64}, {"charges": "+2/+1", "above_valence_band_eV": 3.45, "below_conduction_band_eV": 2.66}, {"charges": "+1/0", "above_valence_band_eV": 4.46, "below_conduction_band_eV": 1.65}, {"charges": "0/-1", "above_valence_band_eV": 5.16, "below_conduction_band_eV": 0.96}, {"charges": "-1/-2", "above_valence_band_eV": 5.29, "below_conduction_band_eV": 0.82}, {"charges": "-2/-3", "above_valence_band_eV": 5.82, "below_conduction_band_eV": 0.29}], "formation_energy_with_fermi_level_at_valence_band_top_eV": {"+3": -8.07, "+2": -5.6, "+1": -2.15, "0": 2.31, "-1": 7.47, "-2": 12.76, "-3": 18.58}, "formation_energy_with_fermi_level_in_mid_gap_eV": 0.51, "growth_for_these_energies": {"favours_the_defect": "most", "chemical_potentials_from_elements_at_0_K_eV": {"Nb": -0.86, "Mg": -2.19}, "in_equilibrium_with": ["the phases into which the crystal would decompose, in its place", "solid Mg₄Nb₂O₉ from the Materials Project", "solid MgNb₂O₆ from the Materials Project", "solid MgNb₂O₄ from our own calculations"]}, "opposite_growth": {"chemical_potentials_from_elements_at_0_K_eV": {"Nb": -7.7, "Mg": -4.93}, "in_equilibrium_with": ["the phases into which the crystal would decompose, in its place", "O₂ gas at 1000 K and 1 bar", "solid Mg₄Nb₂O₉ from the Materials Project", "solid MgNb₂O₆ from the Materials Project"], "adds_to_formation_energy_eV": 4.11}, "unpaired_electrons": {"+3": 0, "+2": 1, "+1": 2, "0": 3, "-1": null, "-2": 1, "-3": 0}, "capture_of_a_carrier": {"charge_before": 1, "captures": "hole", "zero_phonon_line_eV": 3.45, "relaxation_energy_eV": 0.71, "mean_phonon_energy_meV": 88, "huang_rhys_factor": 8.1, "classical_barrier_to_nonradiative_capture_eV": 2.65, "emission_peak_if_radiative_eV": 2.74, "emission_width_at_300_K_eV": 0.61}}, "structure": {"cell": {"a": 6.124, "b": 11.861, "c": 8.574}, "sites": [["Mg", "4a", 0, 0, 0], ["Mg", "8e", 0.25, 0.1305, 0.25], ["Nb", "8f", 0, 0.1246, 0.6176], ["O", "8f", 0, 0.0012, 0.2423], ["O", "8f", 0, 0.2434, 0.2322], ["O", "16g", 0.2418, 0.1162, 0.4917]], "relaxed_in": "r²SCAN", "starting_structure": "a guess, made by putting other elements into another crystal's structure, and relaxing or resizing it with learned potentials"}, "ground_state": {"method": "r²SCAN", "program": "our DFT code", "energy_above_hull_meV_per_atom": 46, "magnetic_order": "none"}, "notes_on_the_results": {"notes": ["Charges from +3 to −3 were calculated, in a supercell of 78 atoms whose images lie 10.5 Å apart. There, at one mean-value k-point, away from Γ, VASP relaxed 33 defect structures with PBEsol, and then, with r²SCAN, the best at each charge that the defect held. A relaxation stops, often at its first step in the second functional, once it is predicted to gain under 4 meV more in the first or 8 meV in the second, and that gain is counted. One that runs out of steps may have up to 50 meV left. The size correction (after Kumagai and Oba) uses a static permittivity of 8.1 to 9.1 by axis. Of two sites it is on the one that is lowest at a charge of +3, by 0.06 eV in PBEsol. Its other charges were started only there, and on another site its levels may differ.", "Aligned by the mean electrostatic potential, HSE06's valence-band top lies 0.75 eV below r²SCAN's, and its conduction-band bottom 0.39 eV above r²SCAN's, whose gap is 4.97 eV with the supercell's settings. Unless it is said below, a deep level stays put while those edges move, so its depth changes by that edge's shift.", "The formation energies and levels are from single points in our DFT code with r²SCAN, at the same k-point, on the structures that VASP relaxed: the perfect cell's and the defect's at charges of +3, +2, +1, 0, −1, −2 and −3. The elements' energies are our DFT code's too, as the chemical potentials are. The structures, the spins, the orbitals that decide which states count and the relaxation that follows a capture are VASP's. So are r²SCAN's own gap and band edges above, and the energy by which the perfect crystal traps a carrier, which therefore compares only roughly with the energies here.", "At a charge of +3, it has 6 O at 2.01 Å, where Mg had 6 O at 2.09 Å. At a charge of +2, with one unpaired electron and 85% of the atoms' spin on one Nb, it has 6 O at 2.05 to 2.09 Å, where Mg had 6 O at 2.09 Å. At a charge of +1, with two unpaired electrons and 81% of the atoms' spin on one Nb, it has 6 O at 2.11 to 2.16 Å, where Mg had 6 O at 2.09 Å. At a charge of 0, with three unpaired electrons and 71% of the atoms' spin on one Nb, it has 6 O at 2.16 Å, where Mg had 6 O at 2.09 Å. At a charge of −1, it has 6 O at 1.98 to 2.40 Å, where Mg had 6 O at 2.09 Å, and lies 0.6 Å off the site.", "These energies put the crystal 46 meV per atom above its competing phases of other formulas, so it is taken as level with them, which narrows the chemical potentials' range or fixes them.", "At a charge of +1 the defect can capture a hole from the valence-band top, which frees 3.45 eV. The atoms then move, by 0.8 amu^½ Å in mass-weighted distance, and give 0.71 eV to phonons, so the emission peaks at 2.74 eV. Of that relaxation, 0.34 eV is the correction for the cell's size, mostly for the ions' polarisation beyond it. The motion and its forces are only those within the cell. By the forces that set off that motion, the phonons' mean energy is 88 meV, and so the Huang–Rhys factor is 8.1. That makes the band 0.59 eV wide at half its height in the cold, and 0.61 eV at 300 K. The two states' parabolas cross 2.6 eV up, which is the classical barrier to capture without light. Any error in HSE06's gap passes into these energies. Stiff modes rule the phonons' mean energy, so the Huang–Rhys factor is a lower bound. This isn't the light of a transition within Nb's own d or f shells, which wasn't calculated. The hole is taken from its band's edge, though by this method it first traps itself in this crystal, by 0.57 eV, which would lower the zero-phonon line by as much. In our tests in GaN, this method's emission peaks were 0.15 to 0.9 eV too low.", "Where Nb has a partly filled d or f shell, its levels are less sure, since r²SCAN misplaces such a shell. The spin isn't settled, since with two unpaired electrons the charge of −1 lies only about 0.02 eV higher than with none. That near the conduction-band bottom, and at so high a charge, (−2/−3) may not lie in the gap at all, given the error of the correction for the cell's size.", "O₂ is taken as no richer than at 1000 K and 1 bar, and all else is at 0 K. With the Fermi level less than 2.80 eV above the valence-band top its energy is below zero, so it would form until it had pushed the Fermi level back.", "The size correction reaches 2.3 eV, so the energy at a charge of +3 and −3 is less sure. The level (−2/−3) lies inside r²SCAN's own conduction band, and would leave the gap if it moved with that edge to HSE06's. By this method, the last electron at a charge of −1, −2 and −3 is bound hardly more deeply, if at all, than one that traps itself in the perfect crystal, which gains 0.91 eV with its self-interaction avoided. So it may belong or pass to the host, and those charges may not be stable. The charge −1 is stable by only 0.07 eV, which is within this method's error, so it may not be stable at all. Its structure at a charge of −2 and −3 isn't described here, and may differ by bonds that are broken or made. Each charge's spin was chosen at a k-point that splits degenerate levels, and in PBEsol unless another came close there, so a higher one may be the true one. Only the nearest neighbours are listed, so longer bonds may be left out. In such a compound of Nb, HSE06's gap may be too wide as well as too narrow, and the levels' depths err with it. The edges' error also passes into the formation energies of charged states, and of those with a shallow or localised carrier."]}, "run_times": {"this_property": ["Our DFT code, r²SCAN single point (26 atoms, 45 k-points): 11 s on 4 vCPUs (Intel Xeon).", "Our DFT code, HSE06 single point with band energies (26 atoms, 3×3×3 k-mesh, bands at 4 k-points): 2.0 min on 16 vCPUs (Intel Xeon).", "Our DFT code, r²SCAN single point with band energies (26 atoms, 90 k-points, bands at 4 k-points): 23 s on 4 vCPUs (Intel Xeon).", "Our DFT code, r²SCAN DFPT Γ-point phonons, permittivity and Born charges with their ground state (26 atoms, 45 k-points, further k-points of its own for the field's response): 55 s on 16 vCPUs (AMD EPYC).", "pydefect, finite-size charge corrections, 37 runs: 2 to 3 s each on 4 vCPUs (Intel Xeon), summing to 79 s.", "Our DFT code, r²SCAN single point, 8 runs (78 atoms, 1 k-point): from 35 s (charged cell) to 2.3 min (spin-polarised, charged cell) on 4 vCPUs (Intel Xeon), summing to 9.9 min.", "Its runs, timed or not, include those on the perfect crystal, and any on an element, but not those behind its hull of competing phases."]}}